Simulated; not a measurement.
{"formula": "BeP2", "space_group": "C2/c", "property": "point defect", "of": {"defect": "Ge on P's site", "site": ["P", "4e", 0, 0.5578, 0.25]}, "method": {"name": "r²SCAN supercell at one k-point, searched from several starting structures in PBEsol, corrected for its size, and set against HSE06's band edges", "program": "VASP 6.6.1, with our DFT code for the band edges and the permittivity, and pydefect 0.10.1 for the correction", "known_error": "Twenty-four acceptors' levels were 0.26 eV from measured ones on average, and mostly too deep; formation energies were 0.5 eV off for Schottky and Frenkel pairs, nearly all in halides, and a like calculation of neutral oxygen vacancies was 0.8 eV off."}, "caution": "Some of these results are doubtful; see the notes after them.", "values": {"host_band_gap_eV": 1.55, "stable_charges": [0, -1], "transition_levels": [{"charges": "0/-1", "above_valence_band_eV": 0.26, "below_conduction_band_eV": 1.29, "kind": "probably a shallow acceptor"}], "formation_energy_with_fermi_level_at_valence_band_top_eV": {"0": 1.56, "-1": 1.82}, "formation_energy_with_fermi_level_in_mid_gap_eV": 1.05, "growth_for_these_energies": {"favours_the_defect": "most", "chemical_potentials_from_elements_at_0_K_eV": {"Ge": -0.16, "P": -0.49}, "in_equilibrium_with": ["solid Be₃P₂ (structure by analogy)", "solid BeGeP₂ from the Materials Project"]}, "unpaired_electrons": {"0": 1, "-1": 0}}, "structure": {"cell": {"a": 10.041, "b": 10.04, "c": 7.923, "beta": 108.42}, "sites": [["Be", "8f", 0.0835, 0.1864, 0.0765], ["Be", "8f", 0.1703, 0.4394, 0.4269], ["P", "4e", 0, 0.067, 0.25], ["P", "4e", 0, 0.5578, 0.25], ["P", "8f", 0.0807, 0.312, 0.5796], ["P", "8f", 0.1659, 0.064, 0.9158], ["P", "8f", 0.2462, 0.3122, 0.2531]], "relaxed_in": "r²SCAN", "starting_structure": "a calculated one from the Materials Project"}, "ground_state": {"method": "r²SCAN", "program": "our DFT code", "energy_above_hull_meV_per_atom": 0, "magnetic_order": "none"}, "notes_on_the_results": {"notes": ["Charges from +1 to −1 were calculated, in a supercell of 72 atoms whose images lie 10.0 Å apart. There, at one mean-value k-point, away from Γ, VASP relaxed nine defect structures with PBEsol, and then, with r²SCAN, the best at each charge that the defect held. A relaxation stops, often at its first step in the second functional, once it is predicted to gain under 4 meV more in the first or 8 meV in the second, and that gain is counted. One that runs out of steps may have up to 50 meV left. The size correction (after Kumagai and Oba) uses a static permittivity of 9.2 to 9.4 by axis. Of three sites it is on the one that is lowest at a charge of −1, by 0.13 and 0.40 eV in PBEsol. Its other charges were started only there, and on another site its levels may differ. Of the five sites that P has, only three were calculated.", "Aligned by the mean electrostatic potential, HSE06's valence-band top lies 0.36 eV below r²SCAN's, and its conduction-band bottom 0.12 eV above r²SCAN's, whose gap is 1.07 eV with the supercell's settings. Unless it is said below, a deep level stays put while those edges move, so its depth changes by that edge's shift.", "At a charge of 0 the hole has a wide orbital made of the band's own states, so that hole's energy is counted from the valence-band top, and moves with it from r²SCAN to HSE06.", "At a charge of −1, it has 2 Be at 2.24 Å and 2 P at 2.33 Å, where P had 2 Be at 2.19 Å and 2 P at 2.21 Å. At a charge of 0, with one unpaired electron, it has 2 Be at 2.23 to 2.28 Å and 2 P at 2.32 Å, where P had 2 Be at 2.19 Å and 2 P at 2.21 Å.", "The following capture's numbers are only for information, and aren't settled, since a carrier has a wide orbital, which so small a cell confines. At a charge of 0 the defect can capture an electron from the conduction-band bottom, which frees 1.29 eV. The atoms then move, by 0.5 amu^½ Å in mass-weighted distance, and give 0.06 eV to phonons, so the emission peaks at 1.23 eV. They relax too little within the cell for the phonons' energy to be told from noise, but by a classical estimate the band is 0.13 eV wide at half its height at 300 K. As it came, that energy is 63 meV, for a Huang–Rhys factor of 1.0, which is only for information. The two states' parabolas cross 6.0 eV up, which is the classical barrier to capture without light. Any error in HSE06's gap passes into these energies.", "With the Fermi level at the valence-band top, the formation energy is 1.62 eV at a charge of +1. By these runs that charge is never stable, and in a larger cell the defect may not keep it.", "The level (0/−1) is probably shallow, since nearly all of its depth is the correction for the cell's size. Only the nearest neighbours are listed, so longer bonds may be left out.", "The remaining notes are on the crystal's structure and ground state.", "At its size, the gap in r²SCAN is typically 20 to 40% too narrow, by our tests, and can be under half the real one."]}, "run_times": {"this_property": ["Our DFT code, r²SCAN single point (24 atoms, 32 k-points): 19 s on 4 vCPUs (Intel Xeon).", "Our DFT code, HSE06 single point with band energies (24 atoms, 45 k-points, bands at 4 k-points): 2.4 min on 16 vCPUs (AMD EPYC).", "Our DFT code, r²SCAN single point with band energies (24 atoms, 48 k-points, bands at 4 k-points): 22 s on 4 vCPUs (Intel Xeon).", "Our DFT code, r²SCAN DFPT Γ-point phonons, permittivity and Born charges with their ground state (24 atoms, 60 k-points, further k-points of its own for the field's response): 52 s on 16 vCPUs (AMD EPYC).", "pydefect, finite-size charge corrections, 11 runs: 1 to 3 s each on 4 vCPUs (AMD EPYC), summing to 24 s.", "Its runs, timed or not, include those on the perfect crystal, and any on an element, but not those behind its hull of competing phases."]}}